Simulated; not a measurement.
{"formula": "Mo2N", "space_group": "Pmmn", "property": "electric field gradients and quadrupole couplings", "method": {"name": "r²SCAN", "program": "dft", "known_error": "In our tests on 74 crystals, 83 quadrupole couplings of various elements lay typically 10% from the measured ones, and within 25% four times in five, though small ones can be far off."}, "notes": ["The gradients are for atoms at rest. Vzz is the tensor's principal value of largest size. A coupling is the size of eQVzz/h, for the isotope's tabulated quadrupole moment Q (Stone, IAEA, INDC(NDS)-0833, 2021). A site's number counts its element's sites in the structure's order."], "caution": "Some of these results are doubtful; see the notes after them.", "values": {"sites": {"Mo1": {"Vzz_1e21_V_per_m2": 4.16, "asymmetry": 0.67, "isotope": "95Mo", "quadrupole_coupling_size_MHz": 2.21, "highest_NQR_line_MHz": 0.617}, "Mo2": {"Vzz_1e21_V_per_m2": 2.84, "asymmetry": 0.23, "isotope": "95Mo", "quadrupole_coupling_size_MHz": 1.51, "highest_NQR_line_MHz": 0.448}, "N": {"Vzz_1e21_V_per_m2": -1.3, "asymmetry": 0.42, "Vzz_axis": "along b (towards a neighbouring Mo)", "isotope": "14N", "quadrupole_coupling_size_MHz": 0.644, "highest_NQR_line_MHz": 0.552}}}, "structure": {"origin_choice": 2, "cell": {"a": 2.882, "b": 4.187, "c": 5.944}, "sites": [["Mo", "2a", 0.25, 0.25, 0.1166], ["Mo", "2a", 0.25, 0.25, 0.6646], ["N", "2b", 0.25, 0.75, 0.6208]], "relaxed_in": "r²SCAN", "starting_structure": "a calculated one from the Open Quantum Materials Database"}, "ground_state": {"method": "r²SCAN", "program": "dft", "energy_above_hull_meV_per_atom": 2, "magnetic_order": "none"}, "notes_on_the_results": {"notes": ["By Löwdin's projections, N's p orbital along the axis of Vzz holds 1.41 electrons, and the two across it 1.37 each on average. These counts move charge from anions to cations, so they compare only between sites with like neighbours, and to about 0.03 electron. In our tests an imbalance of under 0.2 electron followed the gradient poorly.", "At Mo1 and Mo2, a coarser mesh of k-points may change the gradient by up to a quarter, or by 0.04 × 10²¹ V/m² where it is small."]}, "run_times": {"this_property": ["r²SCAN single point with electric field gradients (6 atoms, 5,320 k-points): 11 s on 16 vCPUs (AMD EPYC).", "r²SCAN single point with electric field gradients (6 atoms, 2,464 k-points): 20 s on 4 vCPUs (AMD EPYC).", "r²SCAN single point (6 atoms, 1,152 k-points): 15 s on 4 vCPUs (AMD EPYC).", "Together these used 5.3 vCPU-minutes."]}}